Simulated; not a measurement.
{"film": "amorphous In–Zn oxide (In:Zn = 5:1)", "defect": "one H in an oxygen vacancy", "method": "Plane-wave PAW DFT in VASP 6.6.1, with the potentials In_d, Ga_d_GW, Zn, O and H, at 450 eV, in a periodic amorphous cell of about 72 metal atoms, made self-consistent at the one k-point (¼, ¼, ¼). Each run begins with a rough one in PBEsol, which in a charged cell gives a BRMIX warning, as it starts from neutral atoms. Every run is a single point at a structure that r²SCAN relaxed in our DFT code, in a cell that a learned potential had quenched. A defect's structure is a minimum from a search about one site. It needn't be the lowest there, nor its charge the stable one. The cell has one defect for about 100 O, and a uniform background cancels any charge. Its O are matched to the perfect film's by the least movement, which also names any vacant site, and a distance from the defect is from the nearest of that site and its H. r²SCAN and LAK are meta-GGAs, and HSE06 is a screened hybrid. A quadrupole coupling, as NMR sees it, is C_Q = eQV_zz/h, where V_zz is the largest principal value in size of the electric field gradient at the nucleus, with the atoms at rest and no spin. η is that tensor's asymmetry, from 0 to 1, and near 1 the sign of C_Q means little. Q is 2.85783 for ²H, −25.58 for ¹⁷O, 772 for ¹¹⁵In, 107 for ⁷¹Ga and 122 for ⁶⁷Zn, in mb (Pyykkö, Mol. Phys. 116, 1328, 2018), the last good to 8%. The cores are frozen, so their polarisation is left out. The atoms described are any H, any hydroxyl's O, the nearest metal to any H on metal and, where electrons are trapped, the nearby metal or pair of metals whose spheres gain most s electrons in r²SCAN. Beside an H, those must also match the metals that hold the electrons in our DFT code. If that leaves no O or no metal, the most changed one is added, which is that within 4 Å whose 1s level the defect moves most, up or down. In, Ga and Zn count as bonded to O within 2.65, 2.35 and 2.5 Å, and to H within 2.45, 2.2 and 2.25, and H to O within 1.3.", "film's_making": "The film is modelled by 7 cubic, periodic and stoichiometric cells of 174 atoms, with no surface and no hydrogen of their own. A learned potential cooled each from a melt, at 30 K/ps from 1,900 to 700 K, at no pressure. Most compositions were cooled more slowly, but those like this one then tend to crystallise. 1 more of this film's cells was dropped for beginning to crystallise. r²SCAN relaxed the cells to zero pressure, though a cube keeps a shear stress of about 1 GPa, and aged them: it put a vacancy (neutral, and +2) or a proton at each O, or a hydride beside each metal atom, relaxed, undid that and relaxed again, and kept any form that was over 0.04 eV lower with no O–O or metal–metal bond. A wider search can still find lower ones. A sputtered or ALD film isn't made so, and its structure may differ.", "known_errors": "Against PySCF's r²SCAN with all electrons in 11 small molecules, the gradients at In, Ga and Zn were on average 10 to 12% too small with the usual potentials, and 2 to 4% with semicore ones, which free the next s and p shells. With either they were about 4% too small at O, and 3% too large at H. In four cells of amorphous InGaZnO₄, semicore potentials raised In's by 10%, Ga's by 9% and Zn's by 4%. No value here is corrected for that. In five defects' cells with the usual potentials, a cutoff of 600 eV or four k-points moved an element's in r²SCAN by under 1% on average. No larger cell was tried, and no second code has repeated a film.", "lab_check": "Against seven measured couplings of Zn, Ga and O in crystalline oxides and hydroxides, r²SCAN's median miss was 20%, which misses our bar of 15%, LAK's 20% and HSE06's 18%. r²SCAN's were 20 to 26% too small at three Ga, 43% at the one Zn, and up to 17% too large at three O. With semicore potentials, which we tried afterwards, its median miss was 18%. We found none at In or H, or in a film.", "series": "Quadrupole couplings: single H atoms in oxygen vacancies in amorphous In–Zn oxide (In:Zn = 5:1)", "cell": {"name": "cell 3, site 108", "atoms_with_no_defect": "In60 Zn12 O102", "side_Å": 13.24, "film's_density_g/cm³": 6.63}, "charge": "−1", "hydrogen_is": "H on metal", "metals_about_the_vacant_site_in_the_perfect_film": "In3", "atoms_within_4_Å_of_the_defect_or_described_below,_by_their_numbers_in_this_cell,_xyz_in_Å": "the vacant site: -0.03 -0.61 0.47; H 173: 0.00 0.00 0.00; O 83: -0.56 -2.22 1.07; In 58: -1.82 -0.39 0.68; In 10: 1.55 -0.74 -0.83; In 39: 1.10 -1.61 2.30; O 91: 1.83 1.39 -1.28; O 166: -2.29 -0.60 -1.54; O 164: 2.74 -0.92 1.12; O 143: -1.12 2.33 -1.31; O 115: -1.75 0.89 2.35; O 148: 1.08 -2.80 -1.25; O 129: 1.23 0.64 2.91; In 15: 0.23 1.56 -2.65; O 88: 0.55 -0.46 -3.02; In 34: -0.13 2.34 2.51; In 7: -0.48 -3.89 -0.45; O 73: -3.24 -2.07 0.94; O 72: -1.76 -1.71 3.47; In 42: -1.20 -1.62 -3.04; O 157: -3.48 1.17 0.17; Zn 62: 3.06 0.81 2.21; In 48: -2.97 1.54 -1.92; In 25: 2.23 3.18 -0.17; In 41: -2.10 -3.40 2.27; O 171: 3.52 -0.94 -1.45; In 45: 2.14 -4.34 1.94", "about_this_form": ["In r²SCAN this form's highest filled level lies over the conduction edge or within 0.3 eV of it, so in a larger cell the band may take its electrons.", "Its H is bonded as at charge +1, and metals nearby trap the two further electrons. Except in Ga-rich films with no In, such forms nearly always lie over their site's form at +1 in HSE06, even with the Fermi level at the conduction edge."], "nuclei": [{"nucleus": "²H of atom 173", "is": "an H on metal", "neighbours_(and_how_many_O_each_metal_has)": "In at 1.91 Å (5 O), In at 1.98 Å (5 O); nearest O at 2.52 and 2.63 Å", "C_Q_MHz": {"r²SCAN": 0.055, "LAK": 0.057, "HSE06": 0.057}, "η": {"r²SCAN": 0.06, "LAK": 0.06, "HSE06": 0.06}}, {"nucleus": "¹⁷O of atom 72", "is": "the most changed O within 4 Å", "neighbours_(and_how_many_O_each_metal_has)": "In at 2.03 Å (6 O), In at 2.03 Å (6 O), In at 2.10 Å (6 O)", "from_the_defect_Å": 3.63, "in_the_perfect_film": "In at 2.10 Å (6 O), In at 2.14 Å (6 O), In at 2.16 Å (6 O), In at 2.40 Å (6 O)", "moved_from_there_Å": 0.41, "in_the_perfect_film_in_r²SCAN": {"C_Q_MHz": -2.38, "η": 0.64}, "C_Q_MHz": {"r²SCAN": 4.08, "LAK": 3.75, "HSE06": 4.36}, "η": {"r²SCAN": 0.14, "LAK": 0.13, "HSE06": 0.15}}, {"nucleus": "¹¹⁵In of atom 10", "is": "the nearest metal to an H on metal", "neighbours": "O at 2.07, 2.15, 2.19, 2.29 and 2.42 Å; H at 1.91 Å; nearest metal In at 3.22 Å", "from_the_defect_Å": 1.91, "in_the_perfect_film": "O at 2.06, 2.06, 2.15, 2.20, 2.39 and 2.46 Å; nearest metal In at 3.24 Å", "moved_from_there_Å": 0.12, "in_the_perfect_film_in_r²SCAN": {"C_Q_MHz": 295, "η": 0.85}, "C_Q_MHz": {"r²SCAN": 235, "LAK": 235, "HSE06": 243}, "η": {"r²SCAN": 0.76, "LAK": 0.75, "HSE06": 0.73}}, {"nucleus": "¹¹⁵In of atom 45", "is": "a metal with a share of the trapped electrons", "neighbours": "O at 2.19, 2.25, 2.26 and 2.29 Å; nearest metal In at 2.95 Å", "from_the_defect_Å": 4.56, "in_the_perfect_film": "O at 2.10, 2.14, 2.17, 2.20 and 2.23 Å; nearest metal In at 3.22 Å", "moved_from_there_Å": 0.17, "s_electrons_gained_in_r²SCAN": 0.18, "in_the_perfect_film_in_r²SCAN": {"C_Q_MHz": 139, "η": 0.34}, "C_Q_MHz": {"r²SCAN": -215, "LAK": -232, "HSE06": -237}, "η": {"r²SCAN": 0.22, "LAK": 0.2, "HSE06": 0.2}}, {"nucleus": "¹¹⁵In of atom 39", "is": "a metal with a share of the trapped electrons", "neighbours": "O at 2.09, 2.14, 2.16 and 2.33 Å; nearest metal In at 2.95 Å", "from_the_defect_Å": 2.38, "in_the_perfect_film": "O at 2.08, 2.09, 2.22, 2.23, 2.24 and 2.40 Å; nearest metal Zn at 3.05 Å", "moved_from_there_Å": 0.5, "s_electrons_gained_in_r²SCAN": 0.08, "in_the_perfect_film_in_r²SCAN": {"C_Q_MHz": -269, "η": 0.8}, "C_Q_MHz": {"r²SCAN": 160, "LAK": 150, "HSE06": 164}, "η": {"r²SCAN": 0.95, "LAK": 0.98, "HSE06": 0.95}}], "other_atoms_within_4_Å": {"columns": "the atom (and its neighbours), its distance from the defect in Å, C_Q in MHz in the perfect film in r²SCAN, the same here in r²SCAN, LAK and HSE06, and η here in r²SCAN", "rows": ["O 83 (In4) 1.80 4.83 -3.30 -3.20 -3.43 0.91", "In 58 (5 O and 1 H, was 5 O) 1.82 288 -125 -123 -134 0.84", "O 91 (In4) 2.63 2.77 2.68 2.47 2.90 0.62", "O 166 (In4) 2.82 2.54 2.11 1.97 2.26 0.40", "O 164 (In3Zn) 2.87 -3.08 -3.41 -3.23 -3.64 0.95", "O 143 (In2Zn) 2.89 2.77 4.80 4.40 5.09 0.28", "O 115 (In4) 2.96 2.23 3.11 2.97 3.19 0.71", "O 148 (In3) 3.00 5.13 4.86 4.50 5.14 0.64", "O 129 (In3Zn) 3.02 1.88 1.16 1.14 1.18 0.84", "In 15 (5 O) 3.08 -132 -155 -155 -166 0.68", "O 88 (In4) 3.11 -1.59 -1.81 -1.73 -1.92 0.47", "In 34 (5 O) 3.43 243 230 226 243 0.35", "In 7 (5 O) 3.44 -407 -390 -387 -414 0.39", "O 73 (In4) 3.56 2.30 2.74 -2.60 2.91 0.95", "In 42 (5 O) 3.64 -126 -152 -150 -160 0.99", "O 157 (In4) 3.68 1.83 1.37 1.29 1.48 0.70", "Zn 62 (4 O) 3.82 -14.0 -19.5 -19.8 -20.2 0.84", "In 48 (6 O) 3.86 200 237 235 251 0.80", "In 25 (6 O) 3.89 146 137 136 145 0.91", "In 41 (6 O) 3.91 174 -153 -152 -161 0.95", "O 171 (In4) 3.92 2.23 2.18 1.99 2.27 0.68"]}, "run_times": ["r²SCAN ground state, with core levels and field gradients, in VASP, 2 runs (174 atoms): 443 to 604 s each on 16 vCPUs (AMD EPYC, Intel Xeon).", "LAK ground state, with core levels and field gradients, in VASP (174 atoms): 662 s on 16 vCPUs (Intel Xeon).", "HSE06 ground state, with core levels and field gradients, in VASP (174 atoms): 3,383 s on 16 vCPUs (AMD EPYC)."]}